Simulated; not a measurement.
{"formula": "BaMoSbO6", "space_group": "P312", "property": "infrared spectrum", "method": {"name": "r²SCAN+U (U = 2.7 eV on Mo), from the harmonic vibrations at Γ and the Born charges, with those charges from Berry phases, and with the electronic permittivity in HSE06", "program": "dft", "known_error": "In our tests of r²SCAN on 200 measured infrared and Raman lines of 41 crystals, half of the frequencies were within 1.6% and nine in ten within 7%, soft ones worst, but no intensity was compared with a measurement; none of those tests was on a magnet."}, "notes": ["In our tests HSE06's electronic permittivity was 5% below the measured one in MnO, and 7 to 25% below PBEsol+U's in four oxides.", "By symmetry, the optical modes are 3A1, seen in Raman spectra alone; 5A2, seen in infrared spectra alone; and 8E, seen in both Raman and infrared spectra.", "Only a few kinds of bond are examined in naming a mode's motion, so it may also stretch others.", "The magnetic order has less symmetry than the atoms, and the modes are averaged over its domains, so any splitting that it causes is left out.", "The lines are at their harmonic, transverse frequencies. Stability away from Γ wasn't calculated. Intensities are areas, averaged over directions and for a mole of the formula as it's written. A relative one has the largest as 100, and is null where symmetry forbids the line. Brackets give the direction of the field that is absorbed. Only the main shares of the kinetic energy are given.", "The values leave out spin–orbit coupling.", "The remaining notes are on the crystal's structure and ground state.", "The gap in r²SCAN+U may be too narrow, but a U on Mo or W can also open a gap in a crystal that is really a metal.", "r²SCAN+U can choose the wrong magnetic order, or give one to a crystal that really has none.", "A U can give moments to a compound with one d electron that really has none, as it does the metal SrVO₃, and VO₂, whose ions really pair."], "caution": "Some of these results are doubtful; see the notes after them.", "values": {"infrared_active_lines": 13, "strongest_line_cm-1": 419, "its_intensity_km_per_mol": 2353, "total_intensity_km_per_mol": 7141, "highest_polar_longitudinal_frequency_cm-1": 694, "lines": [{"frequency_cm-1": 85, "symmetry": "E (⊥ c)", "relative_intensity": 7, "raman_active": true, "kinetic_energy": "Ba 69%"}, {"frequency_cm-1": 101, "symmetry": "A2 (∥ c)", "relative_intensity": 5, "raman_active": false, "kinetic_energy": "Ba 62%, O 23%"}, {"frequency_cm-1": 138, "symmetry": "A2 (∥ c)", "relative_intensity": 0, "raman_active": false, "kinetic_energy": "Sb 47%, Mo 46%"}, {"frequency_cm-1": 185, "symmetry": "E (⊥ c)", "relative_intensity": 2, "raman_active": true, "kinetic_energy": "O 99%"}, {"frequency_cm-1": 222, "symmetry": "A2 (∥ c)", "relative_intensity": 2, "raman_active": false, "kinetic_energy": "O 82%"}, {"frequency_cm-1": 235, "symmetry": "A1", "relative_intensity": null, "raman_active": true, "kinetic_energy": "O 100%"}, {"frequency_cm-1": 285, "symmetry": "E (⊥ c)", "relative_intensity": 16, "raman_active": true, "kinetic_energy": "O 44%, Sb 42%"}, {"frequency_cm-1": 323, "symmetry": "E (⊥ c)", "relative_intensity": 35, "raman_active": true, "kinetic_energy": "O 55%, Mo 42%"}, {"frequency_cm-1": 419, "symmetry": "E (⊥ c)", "relative_intensity": 100, "raman_active": true, "kinetic_energy": "O 91%", "motion": "stretches Mo–O"}, {"frequency_cm-1": 492, "symmetry": "E (⊥ c)", "relative_intensity": 1, "raman_active": true, "kinetic_energy": "O 99%", "motion": "stretches Sb–O"}, {"frequency_cm-1": 536, "symmetry": "E (⊥ c)", "relative_intensity": 86, "raman_active": true, "kinetic_energy": "O 87%", "motion": "stretches Mo–O"}, {"frequency_cm-1": 573, "symmetry": "A2 (∥ c)", "relative_intensity": 4, "raman_active": false, "kinetic_energy": "O 92%", "motion": "stretches Sb–O"}, {"frequency_cm-1": 589, "symmetry": "A2 (∥ c)", "relative_intensity": 44, "raman_active": false, "kinetic_energy": "O 73%, Mo 19%", "motion": "stretches Mo–O"}, {"frequency_cm-1": 649, "symmetry": "E (⊥ c)", "relative_intensity": 3, "raman_active": true, "kinetic_energy": "O 94%", "motion": "stretches Sb–O"}, {"frequency_cm-1": 658, "symmetry": "A1", "relative_intensity": null, "raman_active": true, "kinetic_energy": "O 100%", "motion": "stretches Sb–O"}, {"frequency_cm-1": 695, "symmetry": "A1", "relative_intensity": null, "raman_active": true, "kinetic_energy": "O 100%", "motion": "stretches Mo–O"}]}, "structure": {"cell": {"a": 5.363, "c": 5.655}, "sites": [["Ba", "1a", 0, 0, 0], ["Mo", "1d", "1/3", "2/3", 0.5], ["Sb", "1f", "2/3", "1/3", 0.5], ["O", "6l", 0.0018, 0.4016, 0.6978]], "relaxed_in": "r²SCAN+U (U = 2.7 eV on Mo)", "starting_structure": "a calculated one from the Alexandria database"}, "ground_state": {"method": "r²SCAN+U", "program": "dft", "energy_above_hull_meV_per_atom": 70, "magnetic_order": "antiferromagnetic"}, "notes_on_the_results": {"notes": ["The second strongest line, at 536 cm⁻¹, is 86% as strong as the strongest, so a small error could make them change places.", "The Born charges, as means over directions and each element's atoms, are 2.89 for Ba, 4.98 for Mo, 4.45 for Sb and −2.06 for O. A line's dipole needn't follow from the mean Born charges, since their principal values run from 3.60 to 5.68 for Mo, from 2.18 to 5.59 for Sb and from −3.31 to −1.02 for O."]}, "run_times": {"this_property": ["r²SCAN+U finite-difference Γ-point phonons with their ground state (18 atoms, 72 k-points, spin-polarised): 7.8 min on 16 vCPUs (Intel Xeon).", "r²SCAN+U single point with Berry-phase polarisation, 28 runs (18 atoms, 6×6×6 k-mesh, spin-polarised): 29 s to 3.0 min each on 16 vCPUs, summing to 40 min.", "HSE06 single point (18 atoms, 18 k-points, spin-polarised): 3.8 min on 16 vCPUs (Intel Xeon).", "HSE06 DFPT permittivity and Born charges with their ground state (18 atoms, 18 k-points, further k-points of its own for the field's response, spin-polarised): 5.5 min on 32 vCPUs (Intel Xeon).", "Together these used 17 vCPU-hours."]}}